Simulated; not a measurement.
{"guest": "H", "face": "PtSi(011)", "about": "H in place of Pt, from the face inwards. That bears on whether it gathers at the face of a growing film of PtSi, or is buried in it. The face was cut from the crystal with a = 5.66, b = 3.63, c = 5.97 Å, with Si outermost.", "method": "Plane-wave PAW DFT in VASP 6.6.1, with its usual datasets at 450 eV. rev-vdW-DF2 made the structures, from the proposals of the learned potential PET-MAD. RPBE, BEEF-vdW and r²SCAN+rVV10 are single points on those, with all lengths scaled to each one's own lattice. The face is an ideal one, in a small cell with no other defect, and energies are electronic unless they say otherwise. The slab is Pt32Si32, 11.3 Å thick with its lowest 20 atoms held, in a cell of 0.79 nm² by 24.9 Å. Its k-mesh is 3×3 for structures and 4×4 shifted for energies, which are extrapolated from a Gaussian smearing of 0.2 eV, and have a dipole correction. The slab's runs have no spin, and each state was tested for a magnet from one start in rev-vdW-DF2. As the clean slab relaxed, an atom moved by 0.34 Å from the ideal cut. Against rev-vdW-DF2's, lengths are +0.7% in RPBE, +0.5% in BEEF-vdW, -0.5% in r²SCAN+rVV10. The guest is counted from ½ H2, in the gas, and the atom that it replaces from solid Pt, which needn't be in equilibrium with this compound.", "search": "One Pt atom was replaced in each of 2 of its planes. At each site, PET-MAD relaxed 32 starts up to 1.5 Å off the site, and DFT the lowest one or two that stayed within 2.4 Å of it and left the other atoms on theirs. Any structure in which whole planes of the film had slid was set aside, even if lower, since these values are for the unfaulted film. The guest may be lower between the atoms, on top of the face, or where a neighbour has filled the site, none of which is sought here, and nor is any barrier.", "known_errors": ["Our check against measurements, mostly quoted ones, had only lone atoms in pure metals, with no halogen and only two on a lattice site. It added the interstitials' zero-point energies. For the deepest H's energy against the enthalpy of solution in the bulk, in 14 cases (H), rev-vdW-DF2 was off by a mean 0.11 eV (24% of their mean size), and by 21% in the changes between them, which met our mark. The first figure is 42% in RPBE, 52% in BEEF-vdW and 23% in r²SCAN+rVV10. For the face's state against the deepest, beside the enthalpy of segregation, in 15 cases (C, S, Si and H), rev-vdW-DF2 was off by a mean 0.29 eV (23% of their mean size), and by 56% in the changes between them, which missed our mark. The first figure is 25% in RPBE, 25% in BEEF-vdW and 30% in r²SCAN+rVV10. Those on a lattice site were off by 0.70 eV (50%) and 0.75 eV (79%), against measurements that we had marked beforehand as weak.", "In random samples, the differences between a case's states and tops moved by a mean 0.01 eV (1% of their mean size) and at most 0.10 eV, in 174 cases, with two more k-points each way in rev-vdW-DF2. Lone atoms' formation energies then moved by a mean 0.01 eV (1% of their mean size) and at most 0.14 eV, in 171 cases. The Bader charges' grid wasn't tested.", "Our DFT code, a second code with its own datasets, differed on the energies between states and tops by a mean 0.02 eV (1% of their mean size) and at most 0.14 eV, in 122 cases, and in r²SCAN+rVV10 by a mean 0.02 eV (1% of their mean size) and at most 0.15 eV, in 122 cases. It didn't repeat the formation energies.", "On lattice sites, a larger slab moved those differences in rev-vdW-DF2 by a mean 0.11 eV (13% of their mean size) and at most 0.53 eV, in 18 cases, and the formation energies by a mean 0.09 eV (5% of their mean size) and at most 0.59 eV, in 20 cases.", "Between the atoms, a larger slab moved those differences in rev-vdW-DF2 by a mean 0.08 eV (4% of their mean size) and at most 0.37 eV, in 9 cases, and the formation energies by a mean 0.05 eV (4% of their mean size) and at most 0.20 eV, in 9 cases.", "With three times the starts, on the same potential, 1 of 119 states and 1 of 15 tops were new or over 0.05 eV lower."], "sites": [{"site_under_the_outermost_atoms_Å": 1.0, "the_guest_lies": "at the side of the vacancy, whose own cost these energies include", "formation_energy_eV": {"rev-vdW-DF2": 1.8, "RPBE": 1.99, "BEEF-vdW": 1.94, "r²SCAN+rVV10": 1.92, "range": "0.19 eV, 10% of their mean size", "signs": "agree"}, "energy_over_that_at_4.0_Å_eV": {"rev-vdW-DF2": -0.39, "RPBE": -0.32, "BEEF-vdW": -0.41, "r²SCAN+rVV10": -0.45, "range": "0.13 eV, 33% of their mean size", "signs": "agree"}, "in_rev-vdW-DF2": {"move_off_the_site_Å": 1.96, "height_over_the_clean_face's_outermost_atoms_Å": 0.04, "nearest_neighbours_Å": {"Si": [1.7], "Pt": [1.8]}, "bader_charge_e": -0.36, "largest_move_of_a_film_atom_Å": 0.38, "it_and_its_neighbours_Å": "H 0.00 0.00 0.04; Si -1.02 -1.37 0.07; Pt -0.78 1.11 -1.13"}}, {"site_under_the_outermost_atoms_Å": 4.0, "the_guest_lies": "at the side of the vacancy, whose own cost these energies include", "formation_energy_eV": {"rev-vdW-DF2": 2.19, "RPBE": 2.31, "BEEF-vdW": 2.35, "r²SCAN+rVV10": 2.37, "range": "0.18 eV, 8% of their mean size", "signs": "agree"}, "in_rev-vdW-DF2": {"move_off_the_site_Å": 1.09, "height_over_the_clean_face's_outermost_atoms_Å": -3.91, "nearest_neighbours_Å": {"Si": [1.64, 1.68]}, "bader_charge_e": -0.66, "largest_move_of_a_film_atom_Å": 0.19, "it_and_its_neighbours_Å": "H 0.00 0.00 -3.91; Si 1.38 0.33 -3.09; Si 0.01 -1.29 -4.98"}}], "doubts": ["Some of these results are doubtful; see the notes after them."], "notes_on_the_results": {"doubts": ["The state at 1.0 Å isn't the lowest that was found. A structure with the guest over 2.4 Å from the site lies 0.55 eV lower, in rev-vdW-DF2 on the structures' mesh, and such structures weren't sought for themselves."]}, "run_times": ["rev-vdW-DF2 single points on a crystal at several volumes in VASP, 2 runs (1 to 8 atoms): 353 to 790 s each on 16 vCPUs (AMD EPYC, Intel Xeon).", "RPBE single points on a crystal at several volumes in VASP, 2 runs (1 to 8 atoms): 21 to 208 s each on 16 vCPUs (AMD EPYC).", "BEEF-vdW single points on a crystal at several volumes in VASP, 2 runs (1 to 8 atoms): 467 to 862 s each on 16 vCPUs (AMD EPYC).", "r²SCAN+rVV10 single points on a crystal at several volumes in VASP, 2 runs (1 to 8 atoms): 132 to 845 s each on 16 vCPUs (AMD EPYC).", "a search with the learned potential PET-MAD, 3 runs (64 atoms): 59 to 78 s each on 16 vCPUs (AMD EPYC, Intel Xeon).", "rev-vdW-DF2 relaxation of a slab in VASP, with the learned potential PET-MAD choosing the steps, 7 runs (64 atoms): 633 to 902 s each on 16 vCPUs (AMD EPYC, Intel Xeon).", "rev-vdW-DF2 single point on a slab in VASP, with Bader's charges by critic2, 4 runs (64 atoms): 338 to 494 s each on 16 vCPUs (AMD EPYC, Intel Xeon).", "RPBE, BEEF-vdW and r²SCAN+rVV10 single points on a slab in VASP, 3 runs (64 atoms): 1,931 to 2,947 s each on 16 vCPUs (Intel Xeon).", "rev-vdW-DF2 test for spin in VASP, 3 runs (64 atoms): 1,245 to 7,850 s each on 16 vCPUs (AMD EPYC, Intel Xeon).", "rev-vdW-DF2 relaxation of a molecule, and its single points in four functionals, in VASP (2 atoms): 132 s on 16 vCPUs (AMD EPYC)."]}